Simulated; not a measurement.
{"formula": "Y5Pt2Sb", "space_group": "I4/mcm", "property": "Mössbauer parameters", "of": {"nucleus": "121Sb"}, "method": {"name": "r²SCAN", "program": "dft", "known_error": "In our tests its isomer shifts missed 16 measured ones by 0.5 mm/s on average, and its quadrupole couplings missed 83 measured ones of various elements, three of them Sb's, by 10% in the median."}, "notes": ["The parameters are for atoms at rest. Velocities are for the γ ray of 37.13 keV. The coupling is eQVzz, for the ground level's tabulated quadrupole moment Q of −543 mb (Stone, IAEA, INDC(NDS)-0833, 2021).", "The isomer shift is against InSb, from the density at the nucleus by a straight line that is fitted to the measured shifts of 16 sites. In our tests that line put InSb itself at +0.47 mm/s, and not at zero. How well it ranks similar crystals hasn't been tested.", "Spin–orbit coupling is left out, which can move the gradients at and beside Pt and Sb. In our tests it moved some heavy elements' by next to nothing, and Bi's in Bi₂Se₃ by over half."], "caution": "Some of these results are doubtful; see the notes after them.", "values": {"sites": {"Sb": {"isomer_shift_mm_per_s": 1.73, "quadrupole_coupling_mm_per_s": -0.21, "Vzz_1e21_V_per_m2": 0.47, "asymmetry": 0, "Vzz_axis": "along c (towards a neighbouring Y)"}}}, "structure": {"cell": {"a": 7.785, "c": 13.557}, "sites": [["Y", "4c", 0, 0, 0], ["Y", "16l", 0.1566, 0.6566, 0.1386], ["Pt", "8h", 0.3615, 0.8615, 0], ["Sb", "4a", 0, 0, 0.25]], "relaxed_in": "r²SCAN", "starting_structure": "a calculated one from the Materials Project"}, "ground_state": {"method": "r²SCAN", "program": "dft", "energy_above_hull_meV_per_atom": 11, "magnetic_order": "none"}, "notes_on_the_results": {"notes": ["At Sb, a coarser mesh of k-points changes the quadrupole coupling by 0.01 mm/s.", "By Löwdin's projections, Sb's valence shell holds 1.52 s and 3.99 p electrons, of which the p orbital along the axis of Vzz holds 1.32 electrons, and the two across it 1.33 each on average. These counts move charge from anions to cations, so they compare only between sites with like neighbours, and to about 0.03 electron. In our tests an imbalance of under 0.2 electron followed the gradient poorly. In a few test crystals an s electron was worth about −19 mm/s of shift, and a p electron +1."]}, "run_times": {"this_property": ["r²SCAN single point with electric field gradients, 2 runs (16 atoms): 13 s (245 k-points) and 19 s (8×8×8 k-mesh) on 16 vCPUs (AMD EPYC).", "r²SCAN single point (16 atoms, 245 k-points): 13 s on 16 vCPUs (AMD EPYC).", "Together these used 12 vCPU-minutes."]}}